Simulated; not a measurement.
{"formula": "HfTi5Rh6", "space_group": "Immm", "property": "magnetic ground state among collinear orders", "method": {"name": "r²SCAN", "program": "dft", "known_error": "On metals with no moment on V to Ni or in an f shell in our tests, it told rightly whether a magnet has a net moment or is an antiferromagnet in 4 of 7, gave moments to 7 of 18 that have no magnetic order, and made weak magnets' moments several times too large. Its competing phases and elements may have used any of our builds. Put on one zero, their energies agreed within 0.13 meV per atom in nine of ten, but about one magnetic run in fifty ended in another state."}, "notes": ["The moments are spins alone, and a site's is that within a sphere whose radius is about 0.4 of its atom's shortest bond.", "A label such as Ti1 counts that element's sites, in the structure's order.", "The values with spin–orbit coupling rest on a further run, with no atom moved and the spins started along c. All the others leave it out."], "caution": "Some of these results are doubtful; see the notes after them.", "structure": {"cell": {"a": 4.224, "b": 6.9, "c": 12.445}, "sites": [["Hf", "2a", 0, 0, 0], ["Ti", "2d", 0.5, 0, 0.5], ["Ti", "4i", 0, 0, 0.3186], ["Ti", "4j", 0.5, 0, 0.1562], ["Rh", "4h", 0, 0.2163, 0.5], ["Rh", "8l", 0, 0.2719, 0.168]], "relaxed_in": "r²SCAN", "starting_structure": "a calculated one from the Alexandria database"}, "values": {"magnetic_order": "antiferromagnetic", "kind_of_order_is_decided_in_this_method": true, "net_moment_μB_per_formula_unit": 0.0, "site_moments_μB": {"Hf": [0.23, -0.23], "Ti1": [0.05, -0.05], "Ti2": [0.1, -0.1], "Ti3": [0.57, -0.57]}, "with_spin_orbit": {"sizes_of_spin_moments_μB": {"Hf": 0.23, "Ti": {"from": 0.05, "to": 0.58}}}, "without_it_on_the_same_k_points": {"sizes_of_spin_moments_μB": {"Hf": 0.24, "Ti": {"from": 0.05, "to": 0.59}}}, "list_of_orders": [{"order": "the ground state's order (spins opposed in none of the Ti3–Ti3 pairs at 3.90 Å, none at 4.23 Å and all at 4.66 Å)", "energy_meV_per_magnetic_atom": -21}, {"order": "spins opposed in all of the Ti3–Ti3 pairs at 3.90 Å, none at 4.23 Å and all at 4.66 Å (no moment on Hf)", "energy_meV_per_magnetic_atom": -18.4}, {"order": "spins opposed in all of the Ti3–Ti3 pairs at 3.90 Å, none at 4.23 Å and none at 4.66 Å (no moment on Hf)", "energy_meV_per_magnetic_atom": -16.0}, {"order": "spins opposed in all of the Ti3–Ti3 pairs at 3.90 Å, none at 4.23 Å and half at 4.66 Å (no moment on Hf)", "energy_meV_per_magnetic_atom": -11.0}, {"order": "no moments", "energy_meV_per_magnetic_atom": 0}]}, "ground_state": {"method": "r²SCAN", "program": "dft", "energy_above_hull_meV_per_atom": 22}, "notes_on_the_results": {"notes": ["By their coarse meshes of k-points, the list's energies can be several meV off.", "Spins are parallel out to 4.22 Å, and opposed in all of the Ti3–Ti3 pairs at 4.67 Å and in none at 5.74 Å. The spins form alternating (010) layers, 3.4 Å apart. Only some starts reach its moments, and DFT often gives such a metal moments that the real one lacks, so this one's may not be real.", "This is the lowest state found from 13 collinear starts. The list's distances and energies, per magnetic atom, are from rougher runs with fewer k-points, on the structure relaxed from parallel spins. With the two compared states relaxed and with the full k-points, this state lies 21 meV per magnetic atom below the state without moments. The list leaves out further states, from −8.0 up. The atoms that count as magnetic here are 2/5 of the Ti."]}}